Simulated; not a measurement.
{"formula": "ScO", "space_group": "Pmmn", "property": "plasma frequency and Fermi velocity", "method": {"name": "r²SCAN", "program": "The DFT code and BoltzTraP2 26.3.1", "known_error": "In our tests on 28 metals, its plasma frequencies missed the measured ones by 13% in the median and were mostly too high, most of all in the magnets Fe and FeSn, at 1.7 and 2.6 times the measured."}, "notes": ["BoltzTraP2 interpolated the bands from 216 irreducible k-points. The sums over the Fermi surface are at 300 K, without spin–orbit coupling. The plasma frequency is Drude's, unscreened. All electrons are taken to have one mean free path λ, which isn't calculated. Correlations that make electrons heavier are left out."], "structure": {"origin_choice": 2, "cell": {"a": 3.446, "b": 10.207, "c": 4.911}, "sites": [["Sc", "2a", 0.25, 0.25, 0.1835], ["Sc", "4e", 0.25, 0.5732, 0.273], ["O", "2b", 0.25, 0.75, 0.0457], ["O", "4e", 0.25, 0.1079, 0.49]], "relaxed_in": "r²SCAN", "starting_structure": "a calculated one from the Alexandria database"}, "values": {"plasma_frequency_eV": 2.29, "rms_fermi_velocity_1e5_m_per_s": 3.72, "resistivity_times_mean_free_path_1e-16_ohm_m2": 35.1, "lowest_plasma_frequency_eV": 1.53, "highest_plasma_frequency_eV": 2.81, "resistivity_times_mean_free_path_along_best_axis_1e-16_ohm_m2": 23.2, "resistivity_times_mean_free_path_along_worst_axis_1e-16_ohm_m2": 77.1}, "ground_state": {"method": "r²SCAN", "program": "dft", "energy_above_hull_meV_per_atom": 76, "magnetic_order": "none"}, "notes_on_the_results": {"notes": ["The plasma frequency is 2.81 eV along a, 2.35 along c and 1.53 along b, with a root mean square of 2.29. On their own k-mesh, these sums have 0.21 states per eV and atom at the Fermi level.", "The resistivity times λ is 23.2 × 10⁻¹⁶ Ω m² along a, 34.0 along c and 77.1 along b, with a harmonic mean of 35.1."]}, "run_times": {"this_property": ["r²SCAN single point with band energies, 3 runs (12 atoms, 252 k-points): from 9 s (bands at 88 k-points) to 15 s (bands at 320 k-points) on 16 vCPUs (AMD EPYC), summing to 33 s.", "BoltzTraP2, band interpolation and Boltzmann transport, 2 runs (12 atoms, 3 bands): 2 s (88 irreducible k-points) and 2 s (216 irreducible k-points) on 4 vCPUs (Intel Xeon).", "Together these used 9.1 vCPU-minutes."]}}